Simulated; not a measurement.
{"formula": "NbPdPt", "space_group": "Imm2", "property": "relaxed structure and formation energy", "method": {"name": "r²SCAN", "program": "our DFT code", "known_error": "On alloys and other crystals with few anions or none in our tests, it missed measured formation enthalpies by 0.05 eV per atom and volumes by 1.5% on average. Its competing phases and elements may have used any of our builds. Put on one zero, their energies agreed within 0.13 meV per atom in nine of ten, but about one magnetic run in fifty ended in another state."}, "notes": ["A learned potential took the relaxation's first steps, and DFT finished it. No distortion of lower symmetry was looked for, except any that an order of spins or orbitals brings, so the crystal may be unstable against one.", "The values with spin–orbit coupling rest on a further run, with no atom moved. All the others leave it out. In our tests on six compounds, our DFT code and VASP differed by 0.01 eV per atom on average in the coupling's effect on the formation energy.", "The hull is built from a list of measured and predicted phases of these elements, in the same method. Most of those were relaxed by a learned potential and then loosely by DFT, which in a few left the potential's cell as it was.", "In our tests the cohesive energies of 22 transition metals missed by 0.4 eV per atom on average, and a compound carries its elements' errors in proportion.", "The states at the Fermi level are averaged over about 0.1 eV.", "The formation energy is relative to bcc Nb, fcc Pd (ferromagnetic in r²SCAN, unlike the real metal; the moments lower that metal by about 10 meV per Pd atom) and fcc Pt."], "values": {"formation_energy_eV_per_atom": -0.628, "energy_above_hull_meV_per_atom": 24, "cohesive_energy_eV_per_atom": 6.03, "band_gap_eV": 0.0, "states_at_fermi_level_per_eV_per_atom": 0.58, "unenhanced_sommerfeld_coefficient_mJ_per_K2_per_mol_of_atoms": 1.37, "density_g_per_cm3": 13.92, "volume_Å3_per_atom": 15.68, "magnetic_order": "none", "formation_energy_with_spin_orbit_eV_per_atom": -0.618, "band_gap_with_spin_orbit_eV": 0.0, "states_at_fermi_level_with_spin_orbit_per_eV_per_atom": 0.59, "dimensions_of_bonding": 3, "is_polar": true, "nearest_neighbours_Å": {"Nb–Pt": 2.79, "Pd–Pt": 2.8}, "neighbours": {"Nb": "5 Pt (4 at 2.79 and 1 at 2.84 Å), 5 Pd at 2.81 Å and 2 Nb at 2.81 Å [cuboctahedron]", "Pd": "5 Pt (1 at 2.80 and 4 at 2.82 Å), 5 Nb at 2.81 Å and 2 Pd at 2.81 Å [cuboctahedron]", "Pt": "5 Nb (4 at 2.79 and 1 at 2.84 Å), 5 Pd (1 at 2.80 and 4 at 2.82 Å) and 2 Pt at 2.81 Å [cuboctahedron]"}, "lowest_mixture_of_other_formulas": [{"formula": "NbPt", "space_group": "P4/mmm", "share_of_atoms": 0.333, "formation_energy_eV_per_atom": -0.71, "structure_is_by_analogy": true}, {"formula": "NbPdPt2", "space_group": "Pmmn", "share_of_atoms": 0.333, "formation_energy_eV_per_atom": -0.683, "structure_is_by_analogy": true}, {"formula": "NbPd3", "space_group": "Pmmn", "share_of_atoms": 0.333, "formation_energy_eV_per_atom": -0.442, "structure_is_from": "the Materials Project"}], "energy_above_that_mixture_meV_per_atom": -17}, "structure": {"cell": {"a": 2.814, "b": 3.958, "c": 8.449}, "sites": [["Nb", "2a", 0, 0, 0], ["Pd", "2a", 0, 0, 0.3326], ["Pt", "2a", 0, 0, 0.6636]], "relaxed_in": "r²SCAN", "before_relaxation": {"source": "a calculated one from the Open Quantum Materials Database", "space_group": "Imm2", "cell": {"a": 2.838, "b": 3.983, "c": 8.479}, "sites": [["Nb", "2a", 0, 0, 0], ["Pd", "2a", 0, 0, 0.3335], ["Pt", "2a", 0, 0, 0.6658]]}}, "notes_on_the_results": {"notes": ["The crystal lies 24 meV per atom above another structure of this formula, one from OQMD in space group Cmcm. That structure has a formation energy of −0.652 eV per atom and 15.7 Å³ per atom, and is listed with 6 atoms in its primitive cell. On its own mesh of k-points, that structure's gap is zero in r²SCAN.", "No lower state came from starting with parallel or opposed spins."]}, "run_times": {"relaxation_and_ground_state": ["The learned potential PET-MAD, first guess at the structure, which DFT may not use (3 atoms): 10 s on 4 vCPUs (AMD EPYC).", "Our DFT code, r²SCAN single point, 12 runs: from 6 s (3 atoms, 648 k-points, light settings) to 38 s (6 atoms, 512 k-points, spin-polarised, light settings) on 4 vCPUs, summing to 2.9 min.", "Our DFT code, r²SCAN relaxation (3 atoms, 960 k-points, 6 steps): 18 s on 4 vCPUs (Intel Xeon).", "Our DFT code, r²SCAN relaxation (3 atoms, 4,608 k-points, 6 steps): 18 s on 16 vCPUs (AMD EPYC).", "Our DFT code, r²SCAN single point with band energies (3 atoms, 960 k-points, bands at 645 k-points): 23 s on 4 vCPUs (Intel Xeon).", "Our DFT code, r²SCAN single point with density of states (3 atoms, 3,087 k-points): 32 s on 4 vCPUs (Intel Xeon).", "Our DFT code, r²SCAN+SOC single point with density of states (3 atoms, 3,087 k-points): 23 s on 16 vCPUs (AMD EPYC).", "Together these used 28 vCPU-minutes."]}}